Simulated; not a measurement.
{"formula": "MgMn2S4", "space_group": "Imma", "property": "refractive index and optical absorption", "method": {"name": "r²SCAN by independent particles, moved to HSE06's gap, without excitons, local fields, phonons or spin–orbit coupling", "program": "dft", "known_error": "We have no test on magnets, and in our tests on 54 other crystals with direct gaps over 1.2 eV, it missed the refractive index measured below the gap by 3% on average."}, "notes": ["HSE06 can hold up moments and open a false gap in a compound that is really a metal, as many with one d electron or a mixed valence are.", "The onsets share the error of HSE06's gap. In our tests on 44 magnetic insulators of 3d metals, HSE06 missed the measured gap, mostly an edge of absorption, by 0.7 eV on average, and was usually too wide.", "The remaining notes are on the crystal's structure and ground state.", "r²SCAN can choose the wrong magnetic order, or give one to a crystal that really has none."], "caution": "Some of these results are doubtful; see the notes after them.", "structure": {"cell": {"a": 7.069, "b": 7.352, "c": 10.174}, "sites": [["Mg", "4a", 0, 0, 0], ["Mn", "4b", 0, 0, 0.5], ["Mn", "4c", 0.25, 0.25, 0.25], ["S", "8h", 0, 0.0316, 0.2507], ["S", "8i", 0.2489, 0.25, 0.4839]], "relaxed_in": "r²SCAN", "starting_structure": "a calculated one from the Materials Project"}, "values": {"refractive_index_at_long_wavelengths": 2.99, "electronic_permittivity": 8.93, "refractive_index_at_589_nm": 3.65, "refractive_index_at_589_nm_by_polarisation": {"along a": 4.31, "along b": 3.24, "along c": 3.31}, "birefringence_at_long_wavelengths": 0.339, "birefringence_at_589_nm": 1.07, "abbe_number": null, "onset_of_direct_absorption_at_1_per_μm_eV": 1.14, "onset_above_band_gap_eV": 0.42, "onset_of_direct_absorption_at_10_per_μm_eV": 1.58, "direct_absorption_at_589_nm_per_μm": 8.2, "efficiency_of_an_ideal_solar_cell_0.5_μm_thick_by_direct_absorption_percent": 16.8}, "ground_state": {"method": "r²SCAN", "program": "dft", "energy_above_hull_meV_per_atom": 42, "magnetic_order": "antiferromagnetic"}, "notes_on_the_results": {"notes": ["Every transition is moved up by 0.65 eV, which makes the least direct gap 1.05 eV, as in HSE06. The band gap in HSE06 is 0.73 eV, and without phonons nothing is absorbed between the two.", "The transition across r²SCAN's least direct gap is forbidden or nearly so: its Kane energy 2|p|²/m is under 0.01 eV. The first transition at that point whose mean Kane energy is 1 eV or more lies 1.31 eV higher.", "Some polarisation reaches 1 per μm at 1.12 eV, and at 1.33 eV all of them do, a spread of 0.20 eV. By axis, it is first reached at 1.12 eV along a, 1.14 eV along b and 1.33 eV along c.", "Up to 8 eV, the mean ε₂, smoothed, has peaks of 3.8 at 1.7 eV, 9.5 at 2.5 eV, 7.6 at 4.5 eV and 5.7 at 6.2 eV.", "Light of 589 nm lies above the direct gap, so the index there is the real part of a complex one, which we haven't tested and which can change fast with the wavelength. The mean index doesn't rise from 656 nm to 486, where it is 3.25 and 3.08, so it has no Abbe number.", "Sunlight (AM1.5G) offers 59.2 mA/cm² above the band gap of 0.73 eV, of which a film 500 nm thick on a mirror, with no reflection at its front, absorbs 41.4. With only the radiative loss of a perfect absorber with that gap, a film's efficiency would be 16.8%. That counts only direct absorption. With so indirect a gap a real film also absorbs with a phonon's help, as silicon does, and could be far more efficient. That is as uncertain as the absorption near the edge.", "The shift exceeds the gap that it corrects, so the strength of the absorption near the edge is uncertain. Where that absorption is strong, the index is uncertain too, even at long wavelengths. In a magnet one shift for all transitions is crude, and those within an ion's own shell, which colour many such crystals, are missing. Its magnetic order, with its orbitals, has less symmetry than the given structure, and so adds to any difference between polarisations. Domains, or warmth, would average that part out.", "The remaining notes are on the crystal's structure and ground state.", "The crystal's relaxation began in space group C2/m with 14 atoms in the primitive cell, and ended within 0.03 Å of the higher symmetry of space group Imma.", "Learned potentials relaxed some other structures of this formula and put them higher, and DFT didn't calculate them, so one may still be lower.", "In its magnetic order, a distortion shifts atoms by up to 0.05 Å, which is averaged out in the structure that is given.", "Calculated moments can open a gap as narrow as this crystal's in one that is really a metal, as r²SCAN's do in TaSe₂, though a real gap may also be wider."]}, "run_times": {"this_property": ["HSE06 single point with band energies (28 atoms, 18 k-points, bands at 4 k-points, spin-polarised): 13 min on 16 vCPUs (AMD EPYC).", "HSE06 single point with band energies (28 atoms, 18 k-points, bands at 4 k-points, spin-polarised): 5.3 min on 32 vCPUs (AMD EPYC).", "PBEsol+U single point, 6 runs (28 atoms, 4 k-points, spin-polarised): 29 to 41 s each on 4 vCPUs, summing to 3.3 min.", "PBEsol+U search for the lowest filling of the orbitals (28 atoms, 4 k-points, spin-polarised, light settings): 56 s on 4 vCPUs (Intel Xeon).", "r²SCAN single point with independent-particle optics, 2 runs (28 atoms, 192 k-points, spin-polarised): 5.0 min (1 k-point for the optics, 74 empty bands) and 56 min (143 empty bands) on 16 vCPUs (AMD EPYC).", "Together these used 23 vCPU-hours."]}}